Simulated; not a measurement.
{"formula": "SrTiO3", "space_group": "Pm-3m", "property": "the electronic and static permittivities, Born charges and optical vibrations at Γ", "method": {"name": "the dielectric response, starting from the crystal as relaxed in RPBE", "program": "our DFT code", "run_in": "RPBE", "as_run": ["Our DFT code calculated the response to a field and the vibrations at Γ by perturbation theory in RPBE, for the relaxed crystal."], "by_quantity": ["birefringence: RPBE, of the electrons alone, at long wavelengths; in size", "refractive index: RPBE, of the electrons alone, at long wavelengths"], "in_general": "Perturbation theory gives the electronic permittivity and, except in most magnets, the Born charges. Where it can't take the ground state's functional, another stands in. Harmonic vibrations give the ions' part. Against measurements, r²SCAN's electronic permittivity was typically 5% off (HSE06's 2%), at worst 31% high or 66% low, and the top frequency 3%. Across 120 crystals, r²SCAN's static permittivity was typically 4% off below 20, and 21% above. Our DFT code gives the electrons' response and force constants. A repeat uses VASP. Our own scripts take slopes where runs give only forces or Berry phases, impose symmetry and sum rules, find the modes, and apply Gonze and Lee's formulas."}, "notes": ["Our DFT code calculated the response to a field and the vibrations at Γ by perturbation theory in RPBE, for the relaxed crystal."], "caution": "Some of these results are doubtful; see the notes after them.", "structure": {"cell": {"a": 3.972}, "sites": [["Sr", "1a", 0, 0, 0], ["Ti", "1b", 0.5, 0.5, 0.5], ["O", "3c", 0, 0.5, 0.5]], "relaxed_in": "RPBE", "starting_structure": "a measured one from the Crystallography Open Database"}, "values": {"electronic_permittivity": 6.3, "static_permittivity": null, "refractive_index": 2.509, "birefringence": 0, "lowest_optical_vibration_at_Γ_in_cm⁻¹": -185, "highest_vibration_at_Γ_without_the_longitudinal_shift_in_cm⁻¹": 490, "highest_vibration_at_Γ_with_the_longitudinal_shift_in_cm⁻¹": 703}, "notes_on_the_results": {"notes": ["Electronic permittivity ε∞, with the ions held: 6.30. Well below the gap and above the vibrations, the mean gives a refractive index of 2.509.", "Born charges in e, as means over directions: Sr +2.56, Ti +7.36, O −3.31 (principal values −5.90, −2.01 and −2.01).", "The static permittivity is too unsure to count as a result. A vibration at Γ is imaginary, at 185i cm⁻¹, so in RPBE the crystal would distort, unless zero-point motion or heat holds it. The ions' response holds only at a minimum. Moving the atoms along the vibration at 185i cm⁻¹ would lower the space group to P4mm, R3m or Amm2, or further, depending on how its components are combined. From the electrons and the real vibrations alone, the static permittivity would be 7.51.", "Optical vibrations at Γ, without the longitudinal shift, in cm⁻¹: 185i* (×3), 133* (×3), 235 (×3), 490* (×3). Those marked * are infrared-active. The lowest one's kinetic energy is 60% O and 38% Ti, and the highest one's 98% O. With the field that a long polar wave brings, the highest frequency in any direction is 703 cm⁻¹, and that vibration's kinetic energy is 79% O and 19% Ti."], "on_the_method": {"caveats": ["The static permittivity is too unsure to count as a result. A vibration at Γ is imaginary, at 185i cm⁻¹, so in RPBE the crystal would distort, unless zero-point motion or heat holds it."]}}, "run_times": {"this_calculation": ["Our DFT code, RPBE DFPT Γ-point phonons, permittivity and Born charges with their ground state (5 atoms, 256 k-points, 256-point k-mesh for the field's response in a reduced basis): 85 s on 4 vCPUs (Intel Xeon)."]}}